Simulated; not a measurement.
{"formula": "Ba5Se4S", "space_group": "Immm", "property": "point defect", "of": {"defect": "Br on Se's site", "site": ["Se", "4j", 0.5, 0, 0.3016]}, "method": {"name": "r²SCAN+rVV10 supercell at one k-point, searched from several starting structures in PBEsol, corrected for its size, and set against HSE06's band edges", "program": "VASP 6.6.1, with our DFT code for the band edges and the permittivity, and pydefect 0.10.1 for the correction"}, "notes": ["Charges from +1 to −1 were calculated, in a supercell of 50 atoms whose images lie 11.4 Å apart. There, at one mean-value k-point, away from Γ, VASP relaxed eleven defect structures with PBEsol, and then, with r²SCAN+rVV10, the best at each charge that the defect held. A relaxation stops, often at its first step in the second functional, once it is predicted to gain under 4 meV more in the first or 8 meV in the second, and that gain is counted. One that runs out of steps may have up to 50 meV left. The size correction (after Kumagai and Oba) uses a static permittivity of 12.1 to 12.5 by axis. Of two sites it is on the one that is lowest at a charge of +1, by 0.06 eV in PBEsol. Its other charges were started only there, and on another site its levels may differ.", "The remaining notes are on the crystal's structure and ground state.", "The gap in r²SCAN+rVV10 is typically 20 to 30% too narrow, by our tests."], "caution": "Some of these results are doubtful; see the notes after them.", "structure": {"cell": {"a": 4.64, "b": 6.57, "c": 23.216}, "sites": [["Ba", "2a", 0, 0, 0], ["Ba", "4i", 0, 0, 0.2007], ["Ba", "4i", 0, 0, 0.4036], ["Se", "4j", 0.5, 0, 0.0996], ["Se", "4j", 0.5, 0, 0.3016], ["S", "2d", 0.5, 0, 0.5]], "relaxed_in": "r²SCAN+rVV10", "starting_structure": "a calculated one from the Alexandria database"}, "values": {"host_band_gap_eV": 2.84, "stable_charges": [1, 0], "transition_levels": [{"charges": "+1/0", "above_valence_band_eV": 2.8, "below_conduction_band_eV": 0.04, "kind": "shallow donor"}], "formation_energy_with_fermi_level_at_valence_band_top_eV": {"+1": -2.65, "0": 0.15}, "formation_energy_with_fermi_level_in_mid_gap_eV": -1.23, "growth_for_these_energies": {"favours_the_defect": "most", "chemical_potentials_from_elements_at_0_K_eV": {"Br": -4.09, "Se": -4.79}, "in_equilibrium_with": ["solid BaS from the Materials Project", "solid BaSe from the Materials Project", "solid Ba₆S₅Br from Alexandria"]}}, "ground_state": {"method": "r²SCAN+rVV10", "program": "our DFT code", "energy_above_hull_meV_per_atom": 4, "magnetic_order": "none"}, "notes_on_the_results": {"notes": ["Aligned by the mean electrostatic potential, HSE06's valence-band top lies 0.33 eV below r²SCAN+rVV10's, and its conduction-band bottom 0.27 eV above r²SCAN+rVV10's, whose gap is 2.24 eV with the supercell's settings. Unless it is said below, a deep level stays put while those edges move, so its depth changes by that edge's shift.", "The level (+1/0) is shallow: no deeper state of its electron was found by a search that began in PBEsol, and a hydrogen-like model with a calculated band mass of 0.4 free-electron masses binds it by roughly 0.036 eV.", "At a charge of +1, it has 6 Ba at 3.40 to 3.44 Å, where Se had 6 Ba at 3.29 to 3.31 Å.", "These energies put the crystal 4 meV per atom above its competing phases of other formulas, which is within the functional's error, so it is taken as level with them, which narrows the chemical potentials' range or fixes them.", "At a charge of −1 the extra electrons spread widely from each of the search's usual starting structures that settled in PBEsol, whose conduction band lies too low. So four distorted starting structures were relaxed again at a k-point where that band lies 0.53 eV higher. None gave a settled structure with those electrons localised in the gap. A DX centre isn't ruled out.", "Br₂ is taken as no richer than at 1000 K and 1 bar, and all else is at 0 K. With the Fermi level less than 2.65 eV above the valence-band top its energy is below zero, so it would form until it had pushed the Fermi level back.", "Only the nearest neighbours are listed, so longer bonds may be left out. HSE06 often makes so wide a gap too narrow, by a few tenths of an eV or, in the widest, by over 2 eV, so levels may lie further from one edge or both than is given, and one just inside the true gap may be missed. The edges' error also passes into the formation energies of charged states, and of those with a shallow or localised carrier."], "on_the_method": {"known_error": "Twenty donors' levels were 0.15 eV from measured ones on average, but the seven deeper than 0.1 eV were 0.4 off and the worst 1.4; formation energies were 0.5 eV off for Schottky and Frenkel pairs, nearly all in halides, and a like calculation of neutral oxygen vacancies was 0.8 eV off."}}, "run_times": {"this_property": ["Our DFT code, r²SCAN single point, 2 runs (10 atoms): 9 s (25 k-points) and 16 s (120 k-points) on 4 vCPUs (AMD EPYC).", "Our DFT code, r²SCAN single point with band energies, 2 runs (10 atoms, 25 k-points): 10 s (bands at 13 k-points) and 20 s (bands at 59 k-points) on 4 vCPUs (AMD EPYC).", "Our DFT code, HSE06 single point with band energies (10 atoms, 25 k-points, bands at 4 k-points): 1.9 min on 16 vCPUs (Intel Xeon).", "Our DFT code, r²SCAN single point with band energies (10 atoms, 64 k-points, bands at 4 k-points): 31 s on 4 vCPUs (Intel Xeon).", "Our DFT code, r²SCAN DFPT Γ-point phonons, permittivity and Born charges with their ground state (10 atoms, 40 k-points, further k-points of its own for the field's response): 61 s on 16 vCPUs (Intel Xeon).", "pydefect, finite-size charge corrections, 10 runs: 2 to 3 s each on 4 vCPUs, summing to 21 s.", "Its runs, timed or not, include those on the perfect crystal, and any on an element, but not those behind its hull of competing phases."]}}